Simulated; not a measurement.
{"formula": "Sc2ZnIn", "space_group": "Fm-3m", "property": "plasma frequency and Fermi velocity", "method": {"name": "r²SCAN", "program": "The DFT code and BoltzTraP2 26.3.1", "known_error": "In our tests on 28 metals, its plasma frequencies missed the measured ones by 13% in the median and were mostly too high, most of all in the magnets Fe and FeSn, at 1.7 and 2.6 times the measured."}, "notes": ["BoltzTraP2 interpolated the bands from 104 irreducible k-points. The sums over the Fermi surface are at 300 K, without spin–orbit coupling. The plasma frequency is Drude's, unscreened. All electrons are taken to have one mean free path λ, which isn't calculated. Correlations that make electrons heavier are left out.", "These are the figures of the magnetic order that is given, and can change much with that order."], "caution": "The crystal's structure or ground state is in some doubt; see the notes after the results.", "values": {"plasma_frequency_eV": 3.24, "rms_fermi_velocity_1e5_m_per_s": 3.25, "resistivity_times_mean_free_path_1e-16_ohm_m2": 17.0, "spin_polarisation_of_current_percent": -14}, "structure": {"cell": {"a": 6.894}, "sites": [["Sc", "8c", 0.25, 0.25, 0.25], ["Zn", "4a", 0, 0, 0], ["In", "4b", 0.5, 0.5, 0.5]], "relaxed_in": "r²SCAN", "starting_structure": "a calculated one from the Materials Project"}, "ground_state": {"method": "r²SCAN", "program": "dft", "energy_above_hull_meV_per_atom": 23, "magnetic_order": "ferromagnetic", "kind_of_order_is_decided_in_this_method": false}, "notes_on_the_results": {"notes": ["The mean plasma frequency is 2.13 eV for the majority spin and 2.45 eV for the minority spin, which add in squares. In these sums the two spins have 0.38 and 0.40 states per eV and atom, with root-mean-square velocities of 3.05 and 3.42 × 10⁵ m/s. With one relaxation time, the current's spin polarisation is 14%, in favour of the minority spin.", "The remaining notes are on the crystal's structure and ground state.", "Another structure of this formula, one from Alexandria in space group P4/mmm, lies 19 meV per atom below the crystal.", "The magnetic order is undecided, since the lowest states are too close to rank with confidence. DFT often gives a metal weak moments that the real one lacks, so this one's may not be real."]}, "run_times": {"this_property": ["r²SCAN single point with band energies, 2 runs (4 atoms, 14×14×14 k-mesh, spin-polarised): 21 s (bands at 45 k-points) and 23 s (bands at 104 k-points) on 4 vCPUs (Intel Xeon).", "r²SCAN single point with band energies (4 atoms, 14×14×14 k-mesh, bands at 320 k-points, spin-polarised): 11 s on 16 vCPUs (Intel Xeon).", "BoltzTraP2, band interpolation and Boltzmann transport, 2 runs (4 atoms, 6 bands): 7 s (45 irreducible k-points) and 8 s (104 irreducible k-points) on 4 vCPUs (AMD EPYC).", "Together these used 6.9 vCPU-minutes."]}}